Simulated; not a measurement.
{"formula": "Mg2In2S5", "space_group": "R3m", "property": "band gap", "method": {"name": "HSE06, without phonons or spin–orbit coupling, but for the values that name the coupling", "program": "dft", "known_error": "In our tests on 150 semiconductors to which it gave 1 to 4 eV, HSE06 missed the measured gap by 0.3 eV on average, and was up to about 1 eV too narrow in ionic ones."}, "notes": ["HSE06's band edges were sought on its k-mesh, at points where the ground state's bands lie at or near their edges, and where its own levels pointed to a narrower gap. So a place that symmetry doesn't fix is usually taken from those bands, and is only rough.", "Coordinates of k are in the reciprocal axes of the conventional cell."], "values": {"band_gap_eV": 1.89, "gap_type": "indirect", "valence_top_at": "near k = (0.14, 0.16, 1.46)", "conduction_bottom_at": "Γ", "least_direct_gap_eV": 2.06, "least_direct_gap_at": "Γ", "band_gap_with_spin_orbit_eV": 1.89}, "structure": {"cell": {"a": 4.049, "c": 43.906}, "sites": [["Mg", "3a", 0, 0, 0], ["Mg", "3a", 0, 0, 0.1615], ["In", "3a", 0, 0, 0.4103], ["In", "3a", 0, 0, 0.5808], ["S", "3a", 0, 0, 0.0916], ["S", "3a", 0, 0, 0.2189], ["S", "3a", 0, 0, 0.3524], ["S", "3a", 0, 0, 0.4798], ["S", "3a", 0, 0, 0.9457]], "relaxed_in": "r²SCAN+rVV10", "starting_structure": "a calculated one from the Alexandria database"}, "ground_state": {"method": "r²SCAN+rVV10", "program": "dft", "energy_above_hull_meV_per_atom": 117, "band_gap_eV": 1.41, "magnetic_order": "none"}, "notes_on_the_results": {"notes": ["Spin–orbit coupling doesn't change the gap in r²SCAN on this structure, and so is taken not to change HSE06's."]}, "run_times": {"this_property": ["HSE06 single point with band energies (9 atoms, 100 k-points, bands at 3 k-points): 34 s on 16 vCPUs (AMD EPYC).", "r²SCAN single point, 2 runs (9 atoms): 12 s (64 k-points) and 18 s (200 k-points) on 4 vCPUs (AMD EPYC).", "r²SCAN single point with band energies, 3 runs (9 atoms, 64 k-points): from 10 s (bands at 26 k-points) to 20 s (bands at 42 k-points) on 4 vCPUs (AMD EPYC), summing to 40 s.", "r²SCAN+SOC single point with band energies (9 atoms, 64 k-points, with a search for the band edges over many further k-points): 15 s on 16 vCPUs (AMD EPYC).", "Together these used 18 vCPU-minutes.", "Of these, the runs added for a study of the band edges with spin–orbit coupling (methods run: r²SCAN, r²SCAN+SOC) used 8.7 vCPU-minutes.", "A calculation may also rest on runs that weren't added for it."]}}